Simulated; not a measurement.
{"formula": "Ru4AuAl5", "space_group": "P4/mmm", "property": "relaxed structure and formation energy", "method": {"name": "r²SCAN", "program": "dft", "known_error": "On alloys and other crystals with few anions or none in our tests, it missed measured formation enthalpies by 0.05 eV per atom and volumes by 1.5% on average. Its competing phases and elements may have used any of our builds. Put on one zero, their energies agreed within 0.13 meV per atom in nine of ten, but about one magnetic run in fifty ended in another state."}, "notes": ["A learned potential took the relaxation's first steps, and DFT finished it. No distortion of lower symmetry was looked for, except any that an order of spins or orbitals brings, so the crystal may be unstable against one.", "The values with spin–orbit coupling rest on a further run, with no atom moved. All the others leave it out.", "The hull is built from a list of measured and predicted phases of these elements, in the same method. Most of those were relaxed by a learned potential and then loosely by DFT, which in a few left the potential's cell as it was.", "In our tests the cohesive energies of 22 transition metals missed by 0.4 eV per atom on average, and a compound carries its elements' errors in proportion.", "The states at the Fermi level are averaged over about 0.1 eV.", "A label such as Ru1 counts that element's sites, in the structure's order.", "The formation energy is relative to hcp Ru, fcc Au and fcc Al.", "Our list of phases has no other structure of this formula, so none was compared."], "values": {"formation_energy_eV_per_atom": -0.693, "energy_above_hull_meV_per_atom": 39, "cohesive_energy_eV_per_atom": 5.35, "band_gap_eV": 0.0, "states_at_fermi_level_per_eV_per_atom": 0.54, "unenhanced_sommerfeld_coefficient_mJ_per_K2_per_mol_of_atoms": 1.27, "density_g_per_cm3": 8.9, "volume_Å3_per_atom": 13.74, "magnetic_order": "none", "formation_energy_with_spin_orbit_eV_per_atom": -0.695, "band_gap_with_spin_orbit_eV": 0.0, "states_at_fermi_level_with_spin_orbit_per_eV_per_atom": 0.56, "dimensions_of_bonding": 3, "is_polar": false, "nearest_neighbours_Å": {"Ru–Al": 2.49, "Au–Al": 2.76}, "neighbours": {"Ru1": "8 Al (4 at 2.49 and 4 at 2.64 Å), 5 Ru (1 at 2.97 and 4 at 3.04 Å) and 1 Au at 2.99 Å", "Ru2": "8 Al (4 at 2.58 and 4 at 2.61 Å) and 6 Ru (1 at 2.95, 1 at 2.97 and 4 at 3.04 Å)", "Au": "8 Al at 2.76 Å, 2 Ru at 2.99 Å and 4 Au at 3.04 Å", "Al1": "8 Ru at 2.61 Å and 6 Al (2 at 2.91 and 4 at 3.04 Å)", "Al2": "4 Ru at 2.49 Å, 4 Au at 2.76 Å and 5 Al (1 at 2.80 and 4 at 3.04 Å)", "Al3": "8 Ru (4 at 2.58 and 4 at 2.64 Å) and 6 Al (1 at 2.80, 1 at 2.91 and 4 at 3.04 Å)"}, "lowest_mixture_of_other_formulas": [{"formula": "Ru5AuAl6", "space_group": "Immm", "share_of_atoms": 0.6, "formation_energy_eV_per_atom": -0.737, "structure_is_by_analogy": true}, {"formula": "Ru3AuAl4", "space_group": "Pmmm", "share_of_atoms": 0.4, "formation_energy_eV_per_atom": -0.725, "structure_is_from": "Alexandria"}], "energy_above_that_mixture_meV_per_atom": 39}, "structure": {"cell": {"a": 3.04, "c": 14.864}, "sites": [["Ru", "2g", 0, 0, 0.2009], ["Ru", "2g", 0, 0, 0.4008], ["Au", "1a", 0, 0, 0], ["Al", "1d", 0.5, 0.5, 0.5], ["Al", "2h", 0.5, 0.5, 0.1161], ["Al", "2h", 0.5, 0.5, 0.3044]], "relaxed_in": "r²SCAN", "before_relaxation": {"source": "a calculated one from the Alexandria database", "space_group": "P4/mmm", "cell": {"a": 3.065, "c": 14.963}, "sites": [["Ru", "2g", 0, 0, 0.2013], ["Ru", "2g", 0, 0, 0.4014], ["Au", "1a", 0, 0, 0], ["Al", "1d", 0.5, 0.5, 0.5], ["Al", "2h", 0.5, 0.5, 0.1156], ["Al", "2h", 0.5, 0.5, 0.3038]]}}, "notes_on_the_results": {"notes": ["No lower state came from starting with parallel or opposed spins."]}, "run_times": {"relaxation_and_ground_state": ["The learned potential PET-MAD, first guess at the structure, which DFT may not use (10 atoms): 13 s on 4 vCPUs (AMD EPYC).", "r²SCAN single point, 10 runs: from 10 s (10 atoms, 256 k-points, light settings) to 34 s (20 atoms, 128 k-points, spin-polarised, light settings) on 4 vCPUs (AMD EPYC), summing to 3.3 min.", "r²SCAN single point (20 atoms, 128 k-points, spin-polarised, light settings): 11 s on 16 vCPUs (AMD EPYC).", "r²SCAN relaxation (10 atoms, 288 k-points, 5 steps): 26 s on 4 vCPUs (AMD EPYC).", "r²SCAN single point with band energies (10 atoms, 324 k-points, bands at 169 k-points): 9 s on 16 vCPUs (AMD EPYC).", "r²SCAN single point with density of states (10 atoms, 162 k-points, 1,296-point k-mesh for the density of states): 27 s on 4 vCPUs (AMD EPYC).", "r²SCAN+SOC single point with density of states (10 atoms, 162 k-points, 1,296-point k-mesh for the density of states): 20 s on 16 vCPUs (AMD EPYC).", "Together these used 28 vCPU-minutes."]}}